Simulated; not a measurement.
{"material": "amorphous SiO₂/largely crystalline HfO₂ with an oxide layer of 50% Al and 50% In", "family": "dipole layers between amorphous silica and largely crystalline hafnia", "design": {"dopant": "Al", "codopant": "In", "share": 50}, "added_cations_1e14_per_cm2": {"Al": 3.63, "In": 3.63}, "method": "Learned potentials made this structure. NEP89 quenched the two films, and PET-MAD relaxed them, and then, with every mass set to 25 u, melted the middle of the stack at 5000 K, held it at 3200 K for 4.5 ps, cooled it to 1400 K in 9 ps and then to 100 K, and relaxed it. r²SCAN at 500 eV (PAW, Γ point, dipole correction) then relaxed it for up to 12 steps, towards 0.12 eV/Å. Atoms tagged 0 stayed where the potentials put them, and those tagged 2 moved as one body. The undoped stacks' and crystalline oxides' values were calculated beforehand in the DFT code, with the same PAW files. A threshold shift is the vacuum step of a blank, which is the same stack with a layer of HfO₂, less this stack's.", "check_against_measurements": "This method missed its check: for six elements, differences between mean shifts were 0.32 V off, where 0.25 was allowed and predicting no change gives 0.44. That supports a large change's direction, and not its size. The other quantities are unchecked. Measured with Al alone, in other stacks: +40 mV for each 10¹⁴/cm² (Suarez-Segovia et al., IEEE Electron Device Letters), and +0.12 V for 0.56 nm of its oxide (Zheng et al., IEEE Transactions on Electron Devices, 2022). No measured shift was compared for In.", "limits": "There is no silicon channel, gate metal or fixed charge, and the layer was put at the interface by hand. The potentials have no explicit long-range electrostatics. PET-MAD's energies favour large dipoles more than r²SCAN's do, so it probably exaggerates differences between layers. The slab's free faces can set its gap. The melt's height is fixed by an assumed volume for each oxide, which the added thickness mostly repeats.", "note": "This is one small glass. Its step scatters from glass to glass by 0.6 to 1.2 V, depending on the layer, so only the mean of many is a prediction. A state's shares are as the DFT code divides it among the atoms, and another division would give other shares.", "zero_of_the_shifts": "The blank only adds HfO₂ to HfO₂, which should shift nothing, yet its vacuum step lies 0.26 ± 0.05 V from that of the stack with no layer, for an unknown cause. So the zero of these shifts is unsure by about that much, and those from the blank were mostly more negative than the measured ones.", "threshold_shift_of_all_cells_V": {"mean": 0.037, "standard_error": 0.075, "cells": 128, "mean_from_the_stack_with_no_layer": 0.302}, "r2SCAN": {"vacuum_step_hafnia_less_silica_eV": -1.718, "slab_gap_eV": 3.327, "highest_filled_state_shares": {"Si": 0.0, "O": 0.95, "Hf": 0.04, "Al": 0.0, "In": 0.0}, "lowest_empty_state_shares": {"Si": 0.03, "O": 0.52, "Hf": 0.07, "Al": 0.01, "In": 0.37}, "threshold_shift_V": -0.123, "largest_force_left_eV_per_angstrom": 0.115, "dopants": {"Al": {"effective_coordination_number": 3.85, "oxygen_bond_angstrom": 1.756, "share_of_its_oxygens_on_Si": 0.71, "share_of_its_oxygens_on_Hf": 0.36}, "In": {"effective_coordination_number": 4.39, "oxygen_bond_angstrom": 2.103, "share_of_its_oxygens_on_Si": 0.33, "share_of_its_oxygens_on_Hf": 0.67}}, "Si_O_Si_bridges": 37, "oxygens_on_one_Si": 22, "O_O_bonds": 0}, "structure_from_the_learned_potentials": {"cell_angstrom": [10.5, 10.5, 29.0], "elements": "Si O O O O Si Si O O O Si O Si O O Si Si O Si Si O O O O O O O Si O O Si O O O O O O O Si O Si Si O O Si O Si O O O O Si O O O O Si O O O Si O O Si O O Si O O Si Si Si O O O O Hf O O Hf Hf O O O O O Hf O O O O O Hf O O O Hf O O O O O O Hf O O Hf Hf Hf O O O O O Hf O O Hf Hf Hf O O Hf O O Hf O O O O Hf Hf O O Hf O Hf O Hf Hf O Hf Hf O Al O O Al O O In Al O O In O O O Al In O O O In", "tags": "11111010010010001101010101001101001111001001101010010010000111100101101111211121121112111212112221221111212212122111111222222121212211222212222211111111111111111111", "positions_angstrom": [[9.84, 2.624, 12.154], [7.354, 10.194, 14.861], [1.809, 6.263, 12.571], [5.027, 4.07, 15.789], [10.186, 2.581, 15.748], [1.683, 9.349, 6.038], [9.185, 6.83, 9.768], [3.358, 4.165, 8.634], [4.925, 0.256, 5.796], [8.22, 8.014, 10.368], [9.61, 0.079, 6.222], [5.833, 0.377, 8.262], [6.61, 8.853, 14.268], [0.012, 7.313, 8.914], [5.95, 8.423, 5.466], [5.747, 9.278, 8.532], [10.288, 0.056, 10.911], [6.416, 6.345, 11.267], [7.364, 8.308, 6.31], [8.047, 1.844, 10.073], [2.105, 6.207, 7.882], [0.212, 3.878, 12.564], [8.967, 1.576, 6.044], [7.28, 2.407, 15.591], [4.511, 8.769, 7.587], [5.753, 8.826, 10.144], [7.072, 8.589, 7.894], [4.584, 9.181, 5.993], [10.26, 9.227, 11.803], [6.713, 7.587, 15.35], [1.116, 0.447, 8.343], [6.478, 1.846, 10.41], [8.209, 4.13, 6.735], [3.106, 8.949, 5.315], [9.209, 7.523, 15.782], [4.333, 6.044, 12.615], [8.79, 0.412, 10.365], [6.78, 8.598, 12.654], [8.014, 2.541, 6.967], [8.266, 6.064, 8.635], [7.959, 6.598, 16.102], [0.682, 6.831, 7.51], [0.907, 7.991, 6.432], [1.139, 4.886, 15.022], [6.802, 7.918, 11.101], [1.533, 2.036, 8.328], [4.178, 5.343, 16.285], [8.243, 2.182, 8.538], [1.521, 4.914, 10.156], [2.145, 10.183, 7.35], [6.48, 2.259, 6.559], [5.02, 2.312, 10.949], [10.131, 0.107, 7.78], [10.202, 5.732, 6.854], [8.844, 2.972, 10.916], [7.892, 6.78, 6.141], [8.597, 5.654, 7.085], [3.987, 2.076, 7.368], [8.492, 9.428, 5.903], [9.66, 6.037, 11.061], [3.2, 6.85, 11.796], [3.427, 6.578, 10.203], [0.294, 1.354, 11.769], [5.31, 1.259, 7.0], [0.48, 10.253, 5.344], [3.768, 1.976, 9.938], [3.064, 2.584, 8.566], [1.014, 10.379, 9.839], [1.154, 7.828, 14.772], [2.675, 5.5, 9.201], [5.619, 5.153, 12.09], [0.972, 3.638, 15.971], [4.809, 1.45, 12.306], [9.229, 8.266, 19.244], [1.917, 9.3, 21.871], [5.146, 6.314, 17.182], [5.548, 9.498, 19.431], [2.707, 0.877, 17.806], [8.916, 9.3, 21.87], [1.748, 5.169, 19.002], [1.927, 1.236, 19.574], [3.668, 8.974, 23.684], [6.522, 7.77, 19.623], [10.481, 1.689, 18.914], [3.642, 10.397, 20.04], [1.913, 1.328, 21.67], [9.396, 2.737, 17.743], [2.604, 3.064, 19.167], [7.321, 10.424, 19.891], [5.416, 4.048, 21.87], [7.909, 3.025, 18.922], [8.917, 4.052, 21.873], [5.282, 6.197, 19.314], [2.45, 0.17, 13.756], [3.666, 1.281, 23.624], [0.165, 6.533, 23.634], [3.668, 10.413, 22.153], [3.54, 5.534, 20.041], [7.167, 6.532, 23.629], [1.918, 4.052, 21.868], [2.926, 9.088, 16.478], [8.562, 0.815, 17.211], [4.154, 8.086, 18.645], [6.225, 2.938, 19.807], [0.169, 3.722, 23.683], [7.911, 6.321, 17.7], [5.416, 7.828, 23.26], [0.166, 10.415, 22.154], [6.351, 0.905, 16.655], [7.165, 3.722, 23.685], [0.257, 9.461, 17.426], [0.166, 8.976, 23.683], [8.914, 1.328, 21.673], [4.594, 1.361, 15.985], [3.83, 2.75, 17.5], [8.875, 2.024, 13.316], [5.528, 1.58, 18.424], [8.685, 6.466, 19.524], [9.377, 10.145, 18.896], [8.916, 7.828, 23.26], [8.918, 6.579, 21.676], [3.668, 6.532, 23.632], [5.416, 2.576, 23.259], [5.414, 1.327, 21.673], [0.166, 1.282, 23.626], [4.642, 8.197, 16.459], [7.165, 8.973, 23.684], [3.046, 4.72, 17.252], [5.414, 6.575, 21.676], [0.621, 10.097, 19.962], [8.916, 2.577, 23.259], [1.916, 7.829, 23.263], [10.406, 5.312, 19.919], [1.557, 6.886, 18.228], [0.167, 5.167, 22.161], [5.417, 9.298, 21.868], [3.667, 5.166, 22.158], [7.167, 1.281, 23.63], [8.966, 1.077, 14.959], [7.167, 5.164, 22.158], [1.915, 6.579, 21.679], [1.917, 2.577, 23.256], [7.168, 10.415, 22.156], [3.666, 3.723, 23.683], [10.491, 8.641, 15.885], [2.264, 2.653, 15.982], [3.093, 8.443, 12.157], [1.908, 6.293, 14.445], [3.539, 6.442, 15.265], [6.366, 4.477, 13.313], [4.167, 10.136, 12.743], [0.583, 5.22, 11.549], [0.463, 4.106, 17.493], [10.316, 10.11, 14.842], [2.619, 0.543, 15.728], [5.076, 3.938, 11.146], [5.162, 4.042, 18.654], [7.831, 5.14, 15.475], [6.659, 3.982, 14.937], [1.117, 9.214, 13.227], [6.993, 5.16, 20.085], [5.899, 9.538, 17.352], [5.008, 9.158, 14.503], [2.06, 8.812, 18.491]]}, "structure_after_r2SCAN": {"cell_angstrom": [10.5, 10.5, 29.0], "elements": "Si O O O O Si Si O O O Si O Si O O Si Si O Si Si O O O O O O O Si O O Si O O O O O O O Si O Si Si O O Si O Si O O O O Si O O O O Si O O O Si O O Si O O Si O O Si Si Si O O O O Hf O O Hf Hf O O O O O Hf O O O O O Hf O O O Hf O O O O O O Hf O O Hf Hf Hf O O O O O Hf O O Hf Hf Hf O O Hf O O Hf O O O O Hf Hf O O Hf O Hf O Hf Hf O Hf Hf O Al O O Al O O In Al O O In O O O Al In O O O In", "tags": "11111010010010001101010101001101001111001001101010010010000111100101101111211121121112111212112221221111212212122111111222222121212211222212222211111111111111111111", "positions_angstrom": [[9.821, 2.676, 12.106], [7.25, 10.304, 14.784], [1.772, 6.349, 12.514], [4.932, 4.241, 15.7], [10.046, 2.729, 15.642], [1.683, 9.349, 6.038], [9.176, 6.842, 9.76], [3.358, 4.165, 8.634], [4.925, 0.256, 5.796], [8.216, 8.038, 10.343], [9.61, 0.079, 6.222], [5.833, 0.377, 8.262], [6.528, 8.958, 14.192], [0.012, 7.313, 8.914], [5.95, 8.423, 5.466], [5.747, 9.278, 8.532], [10.221, 0.09, 10.881], [6.401, 6.389, 11.215], [7.364, 8.308, 6.31], [8.01, 1.904, 10.07], [2.105, 6.207, 7.882], [0.226, 3.898, 12.532], [8.967, 1.576, 6.044], [7.162, 2.542, 15.503], [4.511, 8.769, 7.587], [5.735, 8.852, 10.134], [7.072, 8.589, 7.894], [4.584, 9.181, 5.993], [10.161, 9.265, 11.777], [6.588, 7.699, 15.273], [1.116, 0.447, 8.343], [6.446, 1.952, 10.404], [8.209, 4.13, 6.735], [3.106, 8.949, 5.315], [9.074, 7.699, 15.684], [4.312, 6.144, 12.58], [8.716, 0.46, 10.379], [6.751, 8.658, 12.602], [8.014, 2.541, 6.967], [8.266, 6.064, 8.635], [7.846, 6.741, 15.998], [0.682, 6.831, 7.51], [0.907, 7.991, 6.432], [0.972, 5.06, 14.93], [6.796, 7.957, 11.069], [1.533, 2.036, 8.328], [4.062, 5.502, 16.186], [8.243, 2.182, 8.538], [1.522, 4.923, 10.157], [2.145, 10.183, 7.35], [6.48, 2.259, 6.559], [4.988, 2.401, 10.946], [10.131, 0.107, 7.78], [10.202, 5.732, 6.854], [8.847, 3.04, 10.862], [7.892, 6.78, 6.141], [8.597, 5.654, 7.085], [3.987, 2.076, 7.368], [8.492, 9.428, 5.903], [9.643, 6.05, 11.055], [3.168, 6.93, 11.755], [3.408, 6.613, 10.178], [0.249, 1.382, 11.736], [5.31, 1.259, 7.0], [0.48, 10.253, 5.344], [3.75, 1.991, 9.95], [3.064, 2.584, 8.566], [0.976, 10.389, 9.842], [1.033, 7.962, 14.691], [2.675, 5.5, 9.201], [5.568, 5.231, 12.032], [0.813, 3.798, 15.857], [4.802, 1.574, 12.326], [9.041, 8.445, 19.099], [1.718, 9.5, 21.749], [5.006, 6.486, 17.085], [5.381, 9.656, 19.328], [2.501, 1.041, 17.692], [8.717, 9.5, 21.748], [1.572, 5.352, 18.873], [1.718, 1.428, 19.452], [3.468, 9.174, 23.562], [6.361, 7.938, 19.517], [10.289, 1.894, 18.8], [3.435, 10.564, 19.914], [1.714, 1.528, 21.548], [9.221, 2.922, 17.611], [2.419, 3.242, 19.055], [7.133, 10.613, 19.763], [5.217, 4.248, 21.748], [7.727, 3.241, 18.763], [8.718, 4.252, 21.751], [5.092, 6.373, 19.208], [2.398, 0.296, 13.636], [3.467, 1.481, 23.502], [-0.034, 6.733, 23.512], [3.469, 10.613, 22.031], [3.347, 5.719, 19.92], [6.968, 6.732, 23.507], [1.718, 4.252, 21.746], [2.797, 9.263, 16.35], [8.406, 0.975, 17.109], [3.992, 8.249, 18.536], [6.068, 3.142, 19.685], [-0.03, 3.922, 23.561], [7.754, 6.481, 17.591], [5.217, 8.028, 23.138], [-0.034, 10.615, 22.032], [6.178, 1.066, 16.545], [6.966, 3.922, 23.563], [0.119, 9.635, 17.334], [-0.034, 9.176, 23.561], [8.715, 1.528, 21.551], [4.428, 1.522, 15.88], [3.658, 2.912, 17.4], [8.804, 2.101, 13.233], [5.365, 1.78, 18.3], [8.504, 6.653, 19.413], [9.196, 10.324, 18.774], [8.717, 8.028, 23.138], [8.718, 6.779, 21.554], [3.469, 6.732, 23.51], [5.217, 2.776, 23.137], [5.215, 1.527, 21.551], [-0.033, 1.482, 23.504], [4.502, 8.36, 16.336], [6.966, 9.173, 23.562], [2.911, 4.889, 17.136], [5.215, 6.775, 21.554], [0.395, 10.31, 19.878], [8.717, 2.777, 23.137], [1.716, 8.029, 23.142], [10.233, 5.503, 19.801], [1.397, 7.064, 18.084], [-0.032, 5.367, 22.039], [5.218, 9.498, 21.746], [3.468, 5.366, 22.036], [6.968, 1.481, 23.508], [8.849, 1.18, 14.88], [6.968, 5.364, 22.036], [1.716, 6.779, 21.557], [1.718, 2.777, 23.134], [6.969, 10.615, 22.034], [3.467, 3.923, 23.562], [10.385, 8.785, 15.799], [2.118, 2.827, 15.86], [3.053, 8.526, 12.095], [1.791, 6.438, 14.371], [3.416, 6.596, 15.164], [6.322, 4.532, 13.23], [4.108, 10.25, 12.637], [0.577, 5.254, 11.536], [0.31, 4.274, 17.376], [10.265, 10.277, 14.774], [2.442, 0.714, 15.608], [4.994, 4.033, 11.086], [4.975, 4.228, 18.566], [7.758, 5.272, 15.387], [6.568, 4.115, 14.872], [1.067, 9.344, 13.147], [6.81, 5.337, 19.969], [5.741, 9.703, 17.252], [4.926, 9.288, 14.395], [1.927, 8.994, 18.375]]}, "run_times": ["melt and quench of 2 cells with the learned potential PET-MAD, 64 runs (164 atoms): 1,983 to 5,738 s each on 4 vCPUs (AMD EPYC, Intel Xeon).", "r²SCAN relaxation, 128 runs (164 atoms): 97 to 1,461 s each on 16 vCPUs (AMD EPYC, Intel Xeon).", "HSE06 single point, 4 runs (164 atoms): 412 to 609 s each on 16 vCPUs (AMD EPYC)."]}